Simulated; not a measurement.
{"formula": "La3CuSnS7", "space_group": "P6_3", "property": "surface energy and band edges", "of": {"face": "(1 1 -2 0)", "termination": "La, with La at 0.37 Å and 2 S at 0.50 Å beneath it as cut"}, "method": {"name": "r²SCAN on a slab, with HSE06 for the band edges that are marked so", "program": "dft", "known_error": "In our tests on ten faces, ionisation energies were on average 0.4 eV off in HSE06 and 0.8 in r²SCAN, and up to 1.1 and 1.7 too low (MgO), and seven faces' affinities 0.3 and 0.4 eV off on average, and up to 0.9 and 1.2; the surface energy is untested."}, "notes": ["The band edges are the crystal's own, and leave out the face's states in the gap.", "The cut parts a slightly buckled plane of atoms, and a face that ends in the whole plane can have very different values.", "The slab is bare and stoichiometric. A learned potential (PET-OMat) chose its cut and starting positions, from which r²SCAN relaxed it, with its middle held. A reconstruction may have been missed.", "The values leave out spin–orbit coupling.", "The remaining notes are on the crystal's structure and ground state.", "r²SCAN puts Cu's and Ag's filled d levels too high, so such a compound's gap is typically 0.6 to 1.1 eV too narrow, and can close."], "values": {"surface_energy_J_per_m2": 0.87, "ionisation_energy_eV": 4.17, "electron_affinity_eV": 2.07, "ionisation_energy_hse06_eV": 4.63, "electron_affinity_hse06_eV": 1.75, "gap_at_face_eV": 1.0, "filled_surface_states_above_valence_top_eV": 0.47, "empty_surface_states_below_conduction_bottom_eV": 0.64, "tensile_surface_stress_averaged_over_directions_N_per_m": 0.3, "outer_atoms_move_out_from_slab_middle_A": {"La": -0.28}}, "structure": {"cell": {"a": 10.334, "c": 6.137}, "sites": [["La", "6c", 0.1352, 0.3569, 0], ["Cu", "2a", 0, 0, 0.0492], ["Sn", "2b", "1/3", "2/3", 0.4246], ["S", "2b", "1/3", "2/3", 0.8091], ["S", "6c", 0.0917, 0.5743, 0.2602], ["S", "6c", 0.0962, 0.2489, 0.5345]], "relaxed_in": "r²SCAN", "starting_structure": "a calculated one from the Materials Project", "slab": {"atoms": 72, "thickness_A": 15.5, "surface_cell": {"a": 6.14, "b": 17.9, "gamma": 90.0}}}, "ground_state": {"method": "r²SCAN", "program": "dft", "energy_above_hull_meV_per_atom": 0, "magnetic_order": "none"}, "notes_on_the_results": {"notes": ["The cut breaks 14.6 La–S (2.85 to 3.42 Å) bonds per nm², besides 1.8 La–Cu (3.24 Å) contacts, for the two new faces together.", "Another cut of this face gives 0.9 J/m²."]}, "run_times": {"this_property": ["The learned potential PET-OMat, first guess at the structure, which DFT may not use (24 atoms): 8 s on 4 vCPUs (AMD EPYC).", "The learned potential PET-OMat, screening and relaxations of candidate slabs, 4 runs (at most 128 atoms): from 59 s (1 face) to 8.1 min (14 faces) on 16 vCPUs (AMD EPYC), summing to 14 min.", "r²SCAN relaxation in a fixed cell, 8 runs (cell with vacuum): from 27 s (48 atoms, 3 k-points, 5 steps) to 10 min (144 atoms, 6 k-points, 8 steps) on 16 vCPUs (AMD EPYC), summing to 19 min.", "r²SCAN single point, 22 runs: from 16 s (48 atoms, 4 k-points, cell with vacuum) to 8.4 min (96 atoms, 30 k-points, cell with vacuum) on 16 vCPUs (AMD EPYC), summing to 40 min.", "r²SCAN single point, 6 runs: from 16 s (24 atoms, 16 k-points) to 44 s (24 atoms, 40 k-points) on 4 vCPUs (AMD EPYC), summing to 3.2 min.", "r²SCAN single point (144 atoms, 24 k-points, cell with vacuum): 9.4 min on 32 vCPUs (AMD EPYC).", "r²SCAN single point with band energies, 4 runs (bands at 14 k-points, cell with vacuum): from 2.0 min (72 atoms, 8 k-points) to 9.7 min (144 atoms, 6 k-points) on 16 vCPUs (AMD EPYC), summing to 17 min.", "r²SCAN single point with band energies, 2 runs (24 atoms, bands at 1 k-point): 14 s (16 k-points) and 23 s (36 k-points) on 4 vCPUs (AMD EPYC).", "HSE06 single point with band energies (24 atoms, 36 k-points, bands at 3 k-points): 51 s on 32 vCPUs (AMD EPYC).", "HSE06 single point, 4 runs (cell with vacuum): from 61 s (48 atoms, 2 k-points) to 3.8 min (96 atoms, 2 k-points) on 16 vCPUs (AMD EPYC), summing to 7.5 min.", "Together these used 32 vCPU-hours.", "These runs were for 7 cuts of its faces together."]}}